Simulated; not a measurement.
{"formula": "Zr3Mn4Ge4", "space_group": "Immm", "property": "magnetic ground state among collinear orders", "method": {"name": "r²SCAN", "program": "dft", "known_error": "On metals of V to Ni other than oxides and halides in our tests, it told rightly whether a magnet has a net moment or is an antiferromagnet in 82 of 96, made strong magnets' net moments 14% too large on average, and gave moments to 13 of 22 that have no magnetic order. Its competing phases and elements may have used any of our builds. Put on one zero, their energies agreed within 0.13 meV per atom in nine of ten, but about one magnetic run in fifty ended in another state."}, "notes": ["The moments are spins alone, and a site's is that within a sphere whose radius is about 0.4 of its atom's shortest bond.", "A label such as Zr1 counts that element's sites, in the structure's order.", "Plain r²SCAN's moments in the antiferromagnetic metals that we tested were about right where the measured ones are large, but 1 to 2 μB too high where those are about 2 μB or less. Plain r²SCAN also gives moments, small or large, to many metals that have no magnetic order.", "r²SCAN's large moments on Mn made several metals' volumes over 5% too large in our tests."], "caution": "Some of these results are doubtful; see the notes after them.", "structure": {"cell": {"a": 3.92, "b": 6.999, "c": 13.369}, "sites": [["Zr", "2a", 0, 0, 0], ["Zr", "4j", 0.5, 0, 0.3779], ["Mn", "8l", 0, 0.3043, 0.3252], ["Ge", "4h", 0, 0.1953, 0.5], ["Ge", "4i", 0, 0, 0.2196]], "relaxed_in": "r²SCAN", "starting_structure": "a calculated one from the Alexandria database"}, "values": {"magnetic_order": "antiferromagnetic", "kind_of_order_is_decided_in_this_method": true, "net_moment_μB_per_formula_unit": 0.0, "site_moments_μB": {"Zr1": [0.25, -0.25], "Zr2": [0.23, -0.23], "Mn": [3.29, -3.29]}, "list_of_orders": [{"order": "the ground state's order (spins opposed in none of the Mn–Mn pairs at 2.82 Å, all at 2.86 Å and none at 4.71 Å)", "energy_meV_per_magnetic_atom": -69}, {"order": "spins opposed in none of the Mn–Mn pairs at 2.82 Å, all at 2.86 Å and all at 4.71 Å", "energy_meV_per_magnetic_atom": -28}, {"order": "spins opposed in all of the Mn–Mn pairs at 2.82 Å, none at 2.86 Å and all at 4.71 Å", "energy_meV_per_magnetic_atom": -7.0}, {"order": "parallel spins", "energy_meV_per_magnetic_atom": 0}]}, "ground_state": {"method": "r²SCAN", "program": "dft", "energy_above_hull_meV_per_atom": 42}, "notes_on_the_results": {"notes": ["By their coarse meshes of k-points, the list's energies can be several meV off.", "Spins are parallel out to 2.74 Å, and opposed in all of the Mn–Mn pairs at 2.91 Å and in none at 3.92 Å. The spins form (001) layers 2.0 to 4.7 Å apart, two up and two down.", "This is the lowest state found from 18 collinear starts. The list's distances and energies, per Mn, are from rougher runs with fewer k-points, on the structure relaxed from parallel spins. With the two compared states relaxed and with the full k-points, this state lies 79 meV per Mn below parallel spins. The list leaves out further states, from +4.4 up."]}}